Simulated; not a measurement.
{"formula": "C4H7N3O2S", "space_group": "P2/c", "property": "refractive index and optical absorption", "method": {"name": "r²SCAN+rVV10 by independent particles, moved to HSE06's gap, without excitons, local fields, phonons or spin–orbit coupling", "program": "dft", "known_error": "In our tests on three crystals of molecules or rare-gas atoms the refractive index was 6 to 9% too high, partly because their relaxed cells are denser than the measured ones."}, "notes": ["Local fields, which are strong in a molecule or a molecular ion, would lower the index most along its bonds, and can halve the birefringence, though they hardly changed a carbonate's.", "The onsets rest on HSE06's gap, which is too narrow in such crystals, and leave out excitons, which lower a real edge and so take back much of that error, or reverse it. In our two tests, that gap lay 0.3 and 0.4 eV above the measured edge of absorption.", "The remaining notes are on the crystal's structure and ground state.", "In a crystal of molecules, the gap in r²SCAN+rVV10 was typically 35 to 45% narrower than by G₀W₀ in our tests."], "structure": {"cell": {"a": 11.351, "b": 3.812, "c": 14.647, "beta": 98.25}, "sites": [["C", "4g", 0.1471, 0.0617, 0.4291], ["C", "4g", 0.2483, 0.0837, 0.3852], ["C", "4g", 0.2515, 0.3702, 0.5615], ["C", "4g", 0.3514, 0.2482, 0.4289], ["H", "4g", 0.0333, 0.3633, 0.8058], ["H", "4g", 0.0662, 0.3286, 0.2293], ["H", "4g", 0.0801, 0.1821, 0.5495], ["H", "4g", 0.2475, 0.0341, 0.8179], ["H", "4g", 0.4235, 0.5053, 0.5492], ["H", "4g", 0.4279, 0.2763, 0.7256], ["H", "4g", 0.4782, 0.0355, 0.3035], ["O", "4g", 0.0496, 0.0816, 0.8968], ["O", "4g", 0.4474, 0.2885, 0.3961], ["N", "2e", 0, 0.4769, 0.25], ["N", "2f", 0.5, 0.8796, 0.25], ["N", "4g", 0.1536, 0.2142, 0.5163], ["N", "4g", 0.3476, 0.3801, 0.5172], ["S", "4g", 0.2555, 0.453, 0.1675]], "relaxed_in": "r²SCAN+rVV10", "starting_structure": "a measured one from the Crystallography Open Database"}, "values": {"refractive_index_at_long_wavelengths": 1.85, "electronic_permittivity": 3.41, "refractive_index_at_589_nm": 1.9, "refractive_index_at_589_nm_by_polarisation": {"along b": 1.71, "at 47° from a": 1.95, "at 39° from c": 2.04}, "birefringence_at_long_wavelengths": 0.294, "birefringence_at_589_nm": 0.331, "abbe_number": 19, "onset_of_direct_absorption_at_1_per_μm_eV": 4.19, "onset_above_band_gap_eV": 0.0, "onset_of_direct_absorption_at_10_per_μm_eV": 4.23, "direct_absorption_at_589_nm_per_μm": 0, "efficiency_of_an_ideal_solar_cell_0.5_μm_thick_by_direct_absorption_percent": 0.0}, "ground_state": {"method": "r²SCAN+rVV10", "program": "dft", "energy_above_hull_meV_per_atom": 61, "magnetic_order": "none"}, "notes_on_the_results": {"notes": ["Every transition is moved up by 0.76 eV, which makes the least direct gap 4.19 eV, as in HSE06. That is also its band gap.", "The transition across r²SCAN+rVV10's least direct gap, at Γ, is allowed: its Kane energy 2|p|²/m is 1.08 eV, as a mean over polarisations. That is summed over the 2 transitions within about 0.03 eV of the lowest. Another strong transition lies only 0.09 eV higher, and isn't counted.", "Some polarisation reaches 1 per μm at 4.19 eV, and at 4.29 eV all of them do, a spread of 0.10 eV. The first polarisation lies at 16° from c and the last nearly perpendicular to the bc plane, 83° apart.", "Up to 11 eV, the mean ε₂, smoothed by 0.1 eV, has 5 peaks, of which the lowest in energy and the most prominent are 3.1 at 4.4 eV, 3.6 at 5.2 eV, 3.4 at 6.2 eV and 2.6 at 7.0 eV."]}, "run_times": {"this_property": ["HSE06 single point with band energies (68 atoms, 15 k-points, bands at 7 k-points): 64 s on 16 vCPUs (Intel Xeon).", "r²SCAN+rVV10 single point with independent-particle optics (68 atoms, 30 k-points, 269 bands, k·p interpolation between the k-points): 62 s on 16 vCPUs (Intel Xeon).", "r²SCAN+rVV10 single point with independent-particle optics (68 atoms, 30 k-points, 1 k-point for the optics, 93 empty bands): 41 s on 16 vCPUs (Intel Xeon).", "Together these used 45 vCPU-minutes."]}}